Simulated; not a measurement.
{"formula": "Nb2FePd", "space_group": "P4/mmm", "property": "magnetic ground state among collinear orders", "method": {"name": "r²SCAN", "program": "dft", "known_error": "On metals of V to Ni other than oxides and halides in our tests, it told rightly whether a magnet has a net moment or is an antiferromagnet in 82 of 96, made strong magnets' net moments 14% too large on average, and gave moments to 13 of 22 that have no magnetic order. Its competing phases and elements may have used any of our builds. Put on one zero, their energies agreed within 0.13 meV per atom in nine of ten, but about one magnetic run in fifty ended in another state."}, "notes": ["The moments are spins alone, and a site's is that within a sphere whose radius is about 0.4 of its atom's shortest bond.", "The polarisation is averaged over about 0.1 eV.", "Moments that are too large can reverse the polarisation's sign, as they do in iron.", "r²SCAN puts the magnetic metals Cr, Fe and Co too low in energy beside many of their compounds, so one that has been made can seem unstable, most of all where that element is among its competing phases.", "In our tests r²SCAN made most magnetic metals' net moments too large, a few by over half. A weak moment can be several times too large, and even a large one may not be real."], "caution": "Some of these results are doubtful; see the notes after them.", "structure": {"cell": {"a": 2.883, "c": 7.412}, "sites": [["Nb", "2g", 0, 0, 0.2252], ["Fe", "1c", 0.5, 0.5, 0], ["Pd", "1d", 0.5, 0.5, 0.5]], "relaxed_in": "r²SCAN", "starting_structure": "a calculated one from the Alexandria database"}, "values": {"magnetic_order": "ferromagnetic", "kind_of_order_is_decided_in_this_method": true, "net_moment_μB_per_formula_unit": 1.45, "magnetisation_T": 0.27, "site_moments_μB": {"Nb": -0.11, "Fe": 1.88, "Pd": -0.03}, "spin_polarisation_at_fermi_level_percent": 24, "list_of_orders": [{"order": "parallel spins", "energy_meV_per_magnetic_atom": 0}, {"order": "spins opposed in half of the Fe–Fe pairs at 2.88 Å and none at 7.42 Å", "energy_meV_per_magnetic_atom": 7.9}, {"order": "spins opposed in none of the Fe–Fe pairs at 2.88 Å and half at 7.42 Å", "energy_meV_per_magnetic_atom": 10.1}, {"order": "spins opposed in half of the Fe–Fe pairs at 2.88 Å and all at 7.42 Å", "energy_meV_per_magnetic_atom": 13.4}, {"order": "spins opposed in all of the Fe–Fe pairs at 2.88 Å and all at 7.42 Å", "energy_meV_per_magnetic_atom": 30}]}, "ground_state": {"method": "r²SCAN", "program": "dft", "energy_above_hull_meV_per_atom": 95}, "notes_on_the_results": {"notes": ["By their coarse meshes of k-points, the list's energies can be several meV off.", "This is the lowest state found from 14 collinear starts. The list's distances and energies, per Fe, are from rougher runs with fewer k-points, on the structure relaxed from parallel spins. With the two compared states relaxed and with the full k-points, the best other state lies 5.0 meV per Fe higher. The list leaves out further states, from +15.5 up."]}}